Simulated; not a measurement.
{"formula": "AgBiSe2", "space_group": "R-3m", "property": "Seebeck coefficient against doping and temperature", "of": {"carriers": "holes"}, "method": {"name": "Boltzmann equation at a constant relaxation time, on r²SCAN's bands with spin–orbit coupling", "program": "The DFT code and BoltzTraP2 26.3.1", "known_error": "In our tests on 18 doped crystals with gaps under 1 eV in r²SCAN, it missed 76 measured coefficients by 24 μV/K in the median, and nine in ten by under 100."}, "notes": ["BoltzTraP2 interpolated the bands from 648 k-points that symmetry leaves distinct, and misses further points near the edges by about 2 meV.", "Each mass is that of one parabolic band with as many holes and the same conductivity or Seebeck coefficient. Those are of the holes alone, and count the undoped crystal's own among them.", "The values without an axis are for grains of all orientations side by side.", "While one sign of carrier conducts, the coefficient depends on how the relaxation time changes with energy, and not on its length. The second set of values has scattering in proportion to the density of states, which in doped crystals missed measurements by more, nearly always falling short, and sometimes had the wrong sign.", "The highest power factor is sought among the dopings of 10¹⁷ to 10²¹ per cm³ that give the coefficient the carriers' own sign, and leave the Fermi level within 0.5 eV of the gap.", "Doping only moves the Fermi level in the static crystal's bands, which is crude at 10²¹ per cm³. Phonon drag and polarons are left out, and whether the crystal can be so doped or so heated isn't calculated.", "The remaining notes are on the crystal's structure and ground state.", "A measured crystal that otherwise matches it is reported with a distortion to a lower symmetry, which the calculated one lacks.", "r²SCAN puts Cu's and Ag's filled d levels too high, so such a compound's gap is typically 0.6 to 1.1 eV too narrow, and can close.", "With spin–orbit coupling a gap in r²SCAN is usually too narrow, so it needn't be nearer the real one than the gap without."], "caution": "Some of these results are doubtful; see the notes after them.", "values": {"net_doping_per_cm3": [1e+18, 1e+19, 1e+20, 1e+21], "seebeck_coefficient_microvolt_per_K": {"300 K": [526, 372, 196, 70], "600 K": [144, 308, 286, 118], "900 K": [124, 162, 286, 149]}, "seebeck_coefficient_with_scattering_by_density_of_states_microvolt_per_K": {"300 K": [255, 276, 118, 42], "600 K": [-148, -43, 195, 87], "900 K": [-84, -70, 107, 117]}, "seebeck_coefficient_by_axis_microvolt_per_K": {"a": {"300 K": [513, 370, 195, 72], "600 K": [79, 267, 285, 119], "900 K": [77, 117, 275, 150]}, "c": {"300 K": [557, 376, 199, 66], "600 K": [393, 419, 286, 114], "900 K": [295, 313, 312, 146]}}, "conductivity_over_relaxation_time_1e18_per_ohm_m_s": {"300 K": [0.11, 1.1, 10, 93], "600 K": [1.2, 1.6, 9.7, 89], "900 K": [4.8, 5.0, 10, 84]}, "conductivity_over_relaxation_time_by_axis_1e18_per_ohm_m_s": {"a": {"300 K": [0.12, 1.1, 11, 96], "600 K": [1.4, 1.7, 10, 93], "900 K": [5.7, 5.8, 11, 88]}, "c": {"300 K": [0.1, 0.97, 9.6, 86], "600 K": [0.73, 1.2, 9.0, 81], "900 K": [3.1, 3.4, 9.1, 76]}}, "undoped_seebeck_coefficient_microvolt_per_K": {"300 K": 112, "600 K": 118, "900 K": 119}, "undoped_seebeck_coefficient_with_scattering_by_density_of_states_microvolt_per_K": {"300 K": -315, "600 K": -155, "900 K": -86}, "undoped_seebeck_coefficient_by_axis_microvolt_per_K": {"a": {"300 K": 26, "600 K": 52, "900 K": 73}, "c": {"300 K": 457, "600 K": 383, "900 K": 293}}, "undoped_conductivity_over_relaxation_time_1e18_per_ohm_m_s": {"300 K": 0.038, "600 K": 1.2, "900 K": 4.8}, "undoped_conductivity_over_relaxation_time_by_axis_1e18_per_ohm_m_s": {"a": {"300 K": 0.045, "600 K": 1.4, "900 K": 5.7}, "c": {"300 K": 0.023, "600 K": 0.69, "900 K": 3.1}}, "undoped_carriers_of_each_sign_per_cm3": {"300 K": 1.8e+17, "600 K": 6.4e+18, "900 K": 3.1e+19}, "fermi_level_below_the_valence_band_top_eV": {"300 K": [-0.1, -0.04, 0.04, 0.17], "600 K": [-0.16, -0.13, -0.02, 0.16], "900 K": [-0.19, -0.17, -0.09, 0.13]}, "conductivity_mass_in_electron_masses": {"300 K": [0.27, 0.27, 0.27, 0.3], "600 K": [0.29, 0.29, 0.29, 0.32], "900 K": [0.31, 0.31, 0.31, 0.34]}, "seebeck_mass_in_electron_masses": {"300 K": [1.8, 1.8, 2.0, 2.4], "600 K": [2.1, 2.1, 2.2, 2.2], "900 K": [2.1, 2.1, 2.1, 2.0]}, "highest_power_factor_over_relaxation_time_1e10_W_per_m_K2_s": {"300 K": 49, "600 K": 130, "900 K": 190}, "doping_at_that_power_factor_per_cm3": {"300 K": 5e+20, "600 K": 7e+20, "900 K": 8e+20}, "seebeck_coefficient_at_that_power_factor_microvolt_per_K": {"300 K": 104, "600 K": 146, "900 K": 164}, "gap_of_these_bands_eV": 0.23}, "structure": {"cell": {"a": 4.171, "c": 19.801}, "sites": [["Ag", "3a", 0, 0, 0], ["Bi", "3b", 0, 0, 0.5], ["Se", "6c", 0, 0, 0.2538]], "relaxed_in": "r²SCAN", "starting_structure": "a measured one from the Crystallography Open Database"}, "ground_state": {"method": "r²SCAN", "program": "dft", "energy_above_hull_meV_per_atom": 0, "magnetic_order": "none"}, "notes_on_the_results": {"notes": ["The undoped crystal's own electrons and holes change the coefficient by 10 μV/K or more up to 10¹⁸ per cm³ at 300 K, up to 10¹⁹ at 600 K and up to 10²⁰ at 900 K, and the second set's often at heavier doping and lower temperature too. Those values hang on the gap, and on giving electrons and holes the same relaxation time. r²SCAN usually makes a gap too narrow. HSE06 gives these bands a gap of 0.38 eV.", "The bands have a gap of 0.23 eV, against a gap of 0.50 eV without spin–orbit coupling.", "Within 0.3 eV of their top, the valence bands have maxima at a point near k = (0.21, 0.21, 0) (6 valleys) and at a point near k = (0.14, 0, 1.14) (6 valleys, 0.12 eV lower). Here k is in the reciprocal axes of the conventional cell. Valleys with a barrier of under 15 meV between them count as one.", "The undoped values hang on the gap, and the coefficient above all on the assumption that electrons and holes have the same relaxation time. At 300, 600 and 900 K the two sets disagree even in its sign, so the bands alone don't settle it.", "The remaining notes are on the crystal's structure and ground state.", "The crystal's relaxation began in space group P-3m1 with 12 atoms in the primitive cell, and ended within 0.03 Å of the higher symmetry of space group R-3m.", "Learned potentials relaxed some other structures of this formula and put them higher, and DFT didn't calculate them, so one may still be lower."]}, "run_times": {"this_property": ["r²SCAN+SOC single point with band energies (4 atoms, 196 k-points, bands at 48 k-points): 15 s on 4 vCPUs (AMD EPYC).", "r²SCAN+SOC single point with band energies, 3 runs (4 atoms, 196 k-points): from 11 s (bands at 175 k-points) to 23 s (bands at 264 k-points) on 16 vCPUs (AMD EPYC), summing to 48 s.", "BoltzTraP2, band interpolation and Boltzmann transport (4 atoms, 3 bands, 648 irreducible k-points): 29 s on 4 vCPUs (AMD EPYC).", "BoltzTraP2, band interpolation and search for valleys (4 atoms, 3 bands, 648 irreducible k-points): 26 s on 4 vCPUs (AMD EPYC).", "Together these used 17 vCPU-minutes."]}}